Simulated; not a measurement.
{"formula": "Cs3YbBr6", "space_group": "P4_2/m", "property": "electric field gradients and quadrupole couplings", "method": {"name": "r²SCAN+rVV10", "program": "dft", "known_error": "In our tests on 74 crystals, none a known magnet or with a U, 83 quadrupole couplings lay typically 10% from the measured ones, but small ones can be far off, and in four salts with nearly degenerate d orbitals Fe's Mössbauer splittings were mostly 1.6 to 3 times too large."}, "notes": ["The gradients are for atoms at rest. Vzz is the tensor's principal value of largest size. A coupling is the size of eQVzz/h, for the isotope's tabulated quadrupole moment Q (Stone, IAEA, INDC(NDS)-0833, 2021). A site's number counts its element's sites in the structure's order.", "Spin–orbit coupling is left out, which can move the gradients at and beside Yb. In our tests it moved some heavy elements' by next to nothing, and Bi's in Bi₂Se₃ by over half.", "The remaining notes are on the crystal's structure and ground state.", "r²SCAN binds trivalent Yb too weakly, by about 0.6 eV for each Yb atom beyond its usual error, and divalent YbCl₂ by 0.4, in our tests against measurement. It also puts Yb's filled 4f levels too high, which narrows the gap of a compound of divalent Yb or closes it.", "Beside the open 4f shell of trivalent Ce, Eu or Yb, the gap in r²SCAN+rVV10 usually opens at the 4f levels, and was 4 to 8 times too narrow in our tests on five oxides.", "With spin–orbit coupling a gap in r²SCAN+rVV10 is usually too narrow, so it needn't be nearer the real one than the gap without.", "r²SCAN+rVV10 can choose the wrong magnetic order, or give one to a crystal that really has none."], "caution": "Some of these results are doubtful; see the notes after them.", "values": {"sites": {"Cs1": {"Vzz_1e21_V_per_m2": 6.12, "asymmetry": 0.82, "isotope": "133Cs", "quadrupole_coupling_size_MHz": 0.507, "highest_NQR_line_MHz": 0.101}, "Cs2": {"Vzz_1e21_V_per_m2": -1.96, "asymmetry": 0.27, "isotope": "133Cs", "quadrupole_coupling_size_MHz": 0.163, "highest_NQR_line_MHz": 0.035}, "Yb": {"Vzz_1e21_V_per_m2": null}, "Br1": {"Vzz_1e21_V_per_m2": 10.1, "asymmetry": 0.6, "isotope": "79Br", "quadrupole_coupling_size_MHz": 75.3, "highest_NQR_line_MHz": 39.8}, "Br2": {"Vzz_1e21_V_per_m2": 9.35, "asymmetry": 0.45, "Vzz_axis": "towards a neighbouring Yb", "isotope": "79Br", "quadrupole_coupling_size_MHz": 69.8, "highest_NQR_line_MHz": 36.1}}}, "structure": {"cell": {"a": 9.707, "c": 7.9}, "sites": [["Cs", "2a", 0, 0, 0], ["Cs", "4j", 0.4084, 0.2367, 0], ["Yb", "2c", 0, 0.5, 0], ["Br", "4j", 0.2714, 0.581, 0], ["Br", "8k", 0.0653, 0.307, 0.2452]], "relaxed_in": "r²SCAN+rVV10", "starting_structure": "a guess, made by putting other elements into another crystal's structure, and relaxing or resizing it with learned potentials"}, "ground_state": {"method": "r²SCAN+rVV10", "program": "dft", "energy_above_hull_meV_per_atom": 0, "magnetic_order": "antiferromagnetic"}, "notes_on_the_results": {"notes": ["In 10²¹ V/m², Vzz comes out as −2.22 (asymmetry 0.32) at Yb. That isn't given as a value, since the f shell may be partly filled, and this calculation can't be relied on for which of its orbitals are filled.", "By Löwdin's projections, Br1's p orbital along the axis of Vzz holds 1.75 electrons, and the two across it 1.82 each on average; Br2's p orbital along the axis of Vzz holds 1.75 electrons, and the two across it 1.80 each on average. These counts move charge from anions to cations, so they compare only between sites with like neighbours, and to about 0.03 electron. In our tests an imbalance of under 0.2 electron followed the gradient poorly.", "The gradients are those of the magnetic state, whose order, uneven filling of the orbitals or slight distortion can give a site a gradient or an asymmetry that the structure's symmetry forbids. Where it makes a site's atoms differ, the largest is given. Vzz runs from +8.10 to +9.35 at Br2. An NQR line leaves out the hyperfine field of that order, which would split it.", "Where the asymmetry is near 1, Vzz's sign and axis say little.", "The remaining notes are on the crystal's structure and ground state.", "In its magnetic order, a distortion strains the crystal by up to 0.2% and shifts atoms by up to 0.04 Å, which is averaged out in the structure that is given.", "The ground state's band edges weren't searched for again with spin–orbit coupling, so its gap with that may be too wide."]}, "run_times": {"this_property": ["r²SCAN+rVV10 single point with electric field gradients (40 atoms, 32 k-points, spin-polarised): 4.5 min on 16 vCPUs (AMD EPYC).", "r²SCAN+rVV10 single point (40 atoms, 32 k-points, spin-polarised): 14 min on 16 vCPUs (Intel Xeon).", "Together these used 4.9 vCPU-hours."]}}